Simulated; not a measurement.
{"series": "Ions by the loss of O from VOFₙ, in the gas", "what_changes": "the number of F ligands, n", "about": "These values are gathered from the members' own records, and the series may have further members that aren't given here. A pair of members is compared in the methods that have both. The methods disagree on it if two put it in opposite orders, each by more than any stated margin, and it's otherwise too close to tell if one is within that margin. Signs are counted likewise. A percentage is null where the mean size is within the margin. Agreement between methods doesn't show that they're right.", "quantities": [{"quantity": "the threshold at 0 K of dissociative attachment, with the electron on what is lost, in eV", "methods_and_checks": ["A threshold is the least energy that an electron has to bring for the parts at rest, with no barrier or resonance calculated, and a negative one means that the step gives out energy. Single points in PySCF, in a triple-zeta basis with diffuse functions (quadruple zeta for CCSD(T)), on ωB97X-D3(BJ) structures, with a shared spin–orbit shift and, unless the value is vertical, zero-point energy. A member may never have been made. Each ion has the lowest form that any start reached. Other isomers weren't searched for, and may lie lower. Thresholds of attachment aren't checked against measurements."], "members": [{"member": "e⁻ + VO → V + O⁻", "note": "The methods disagree on the spin of V: the sextet is lower in PBE0-D3(BJ) and r²SCAN-D4, by up to 0.53 eV. The relaxed V is taken as the quartet in every method. ωB97M-V is 0.52 eV from CCSD(T) for this value, so the main value is unsure. Its own record has more doubts.", "ωB97M-V": 4.58, "PBE0-D3(BJ)": 5.23, "r²SCAN-D4": 5.64, "B2GP-PLYP-D3(BJ)": 5.06, "CCSD(T)": 5.1}, {"member": "e⁻ + VOF → VF + O⁻", "note": "ωB97M-V is 0.46 eV from CCSD(T) for this value, so the main value is unsure. CCSD(T) is unsure, since its triples move it by 0.71 eV for this value.", "ωB97M-V": 4.81, "PBE0-D3(BJ)": 4.78, "r²SCAN-D4": 4.96, "B2GP-PLYP-D3(BJ)": 5.25, "CCSD(T)": 5.28}, {"member": "e⁻ + VOF2 → VF2 + O⁻", "note": "ωB97M-V is 0.63 eV from CCSD(T) for this value, so the main value is unsure. CCSD(T) is unsure, since its triples move it by 1.03 eV for this value.", "ωB97M-V": 4.09, "PBE0-D3(BJ)": 4.17, "r²SCAN-D4": 4.81, "B2GP-PLYP-D3(BJ)": 4.7, "CCSD(T)": 4.72}, {"member": "e⁻ + VOF3 → VF3 + O⁻", "note": "ωB97M-V is 0.87 eV from CCSD(T) for this value, so the main value is unsure. CCSD(T) is unsure, since its triples move it by 1.43 eV for this value.", "ωB97M-V": 3.71, "PBE0-D3(BJ)": 3.94, "r²SCAN-D4": 4.8, "B2GP-PLYP-D3(BJ)": 4.87, "CCSD(T)": 4.58}], "agreement": {"margin": 0.05, "all methods": {"on_each_member's_sign": {"agree": 4, "disagree": 0}, "on_each_pair's_order": {"agree": 4, "disagree": 2}}, "PBE0-D3(BJ) against ωB97M-V": {"on_each_member's_sign": {"agree": 4, "disagree": 0}, "on_each_pair's_order": {"agree": 5, "disagree": 1}, "mean_difference": 0.233, "mean_absolute_difference_as_percent_of_the_mean_size": 5.8, "mean_absolute_difference_in_changes_between_members_as_percent_of_their_mean_size": 57.8}, "r²SCAN-D4 against ωB97M-V": {"on_each_member's_sign": {"agree": 4, "disagree": 0}, "on_each_pair's_order": {"agree": 4, "disagree": 1, "too_close_to_tell": 1}, "mean_difference": 0.755, "mean_absolute_difference_as_percent_of_the_mean_size": 17.6, "mean_absolute_difference_in_changes_between_members_as_percent_of_their_mean_size": 83.4}, "B2GP-PLYP-D3(BJ) against ωB97M-V": {"on_each_member's_sign": {"agree": 4, "disagree": 0}, "on_each_pair's_order": {"agree": 5, "disagree": 1}, "mean_difference": 0.673, "mean_absolute_difference_as_percent_of_the_mean_size": 15.6, "mean_absolute_difference_in_changes_between_members_as_percent_of_their_mean_size": 60.4}, "CCSD(T) against ωB97M-V": {"on_each_member's_sign": {"agree": 4, "disagree": 0}, "on_each_pair's_order": {"agree": 6, "disagree": 0}, "mean_difference": 0.623, "mean_absolute_difference_as_percent_of_the_mean_size": 14.5, "mean_absolute_difference_in_changes_between_members_as_percent_of_their_mean_size": 34.6}}}, {"quantity": "the threshold at 0 K of dissociative ionisation, in eV", "methods_and_checks": ["A threshold is the least energy that an electron has to bring for the parts at rest, with no barrier or resonance calculated, and a negative one means that the step gives out energy. Single points in PySCF, in a triple-zeta basis with diffuse functions (quadruple zeta for CCSD(T)), on ωB97X-D3(BJ) structures, with a shared spin–orbit shift and, unless the value is vertical, zero-point energy. A member may never have been made. Each ion has the lowest form that any start reached. Other isomers weren't searched for, and may lie lower. The check that follows covers only the members that are marked as within it. On 16 measured thresholds of dissociative ionisation (of halomethanes, three hydrides and three carbonyls), ωB97M-V is off by a mean of 0.25 eV (2.1%), which passes the limit of 3% that was set beforehand, as do its trends."], "members": [{"member": "e⁻ + VO → V⁺ + O + 2 e⁻", "note": "ωB97M-V is 0.68 eV from CCSD(T) for this value, so the main value is unsure. CCSD(T) is unsure, since its triples move it by 1.03 eV for this value.", "ωB97M-V": 12.68, "PBE0-D3(BJ)": 12.96, "r²SCAN-D4": 13.5, "B2GP-PLYP-D3(BJ)": 13.12, "CCSD(T)": 13.35}, {"member": "e⁻ + VOF → VF⁺ + O + 2 e⁻", "note": "ωB97M-V is 0.44 eV from CCSD(T) for this value, so the main value is unsure. CCSD(T) is unsure, since its triples move it by 0.89 eV for this value.", "ωB97M-V": 13.6, "PBE0-D3(BJ)": 13.63, "r²SCAN-D4": 14.06, "B2GP-PLYP-D3(BJ)": 13.93, "CCSD(T)": 14.04}, {"member": "e⁻ + VOF3 → VF3⁺ + O + 2 e⁻", "note": "ωB97M-V is 0.70 eV from CCSD(T) for this value, so the main value is unsure. CCSD(T) is unsure, since its triples move it by 0.89 eV for this value.", "ωB97M-V": 15.39, "PBE0-D3(BJ)": 15.42, "r²SCAN-D4": 15.93, "B2GP-PLYP-D3(BJ)": 16.26, "CCSD(T)": 16.08}], "agreement": {"margin": 0.05, "all methods": {"on_each_member's_sign": {"agree": 3, "disagree": 0}, "on_each_pair's_order": {"agree": 3, "disagree": 0}}, "PBE0-D3(BJ) against ωB97M-V": {"on_each_member's_sign": {"agree": 3, "disagree": 0}, "on_each_pair's_order": {"agree": 3, "disagree": 0}, "mean_difference": 0.113, "mean_absolute_difference_as_percent_of_the_mean_size": 0.8, "mean_absolute_difference_in_changes_between_members_as_percent_of_their_mean_size": 9.2}, "r²SCAN-D4 against ωB97M-V": {"on_each_member's_sign": {"agree": 3, "disagree": 0}, "on_each_pair's_order": {"agree": 3, "disagree": 0}, "mean_difference": 0.607, "mean_absolute_difference_as_percent_of_the_mean_size": 4.4, "mean_absolute_difference_in_changes_between_members_as_percent_of_their_mean_size": 13.3}, "B2GP-PLYP-D3(BJ) against ωB97M-V": {"on_each_member's_sign": {"agree": 3, "disagree": 0}, "on_each_pair's_order": {"agree": 3, "disagree": 0}, "mean_difference": 0.547, "mean_absolute_difference_as_percent_of_the_mean_size": 3.9, "mean_absolute_difference_in_changes_between_members_as_percent_of_their_mean_size": 19.9}, "CCSD(T) against ωB97M-V": {"on_each_member's_sign": {"agree": 3, "disagree": 0}, "on_each_pair's_order": {"agree": 3, "disagree": 0}, "mean_difference": 0.6, "mean_absolute_difference_as_percent_of_the_mean_size": 4.3, "mean_absolute_difference_in_changes_between_members_as_percent_of_their_mean_size": 9.2}}}, {"quantity": "the threshold at 0 K of dissociative attachment, with the electron on what remains, in eV", "methods_and_checks": ["A threshold is the least energy that an electron has to bring for the parts at rest, with no barrier or resonance calculated, and a negative one means that the step gives out energy. Single points in PySCF, in a triple-zeta basis with diffuse functions (quadruple zeta for CCSD(T)), on ωB97X-D3(BJ) structures, with a shared spin–orbit shift and, unless the value is vertical, zero-point energy. A member may never have been made. Each ion has the lowest form that any start reached. Other isomers weren't searched for, and may lie lower. Thresholds of attachment aren't checked against measurements."], "members": [{"member": "e⁻ + VO → V⁻ + O", "note": "ωB97M-V is 0.52 eV from CCSD(T) for this value, so the main value is unsure. CCSD(T) is unsure, since its triples move it by 0.76 eV for this value.", "ωB97M-V": 5.6, "PBE0-D3(BJ)": 5.8, "r²SCAN-D4": 6.22, "B2GP-PLYP-D3(BJ)": 6.11, "CCSD(T)": 6.12}, {"member": "e⁻ + VOF → VF⁻ + O", "note": "CCSD(T) is unsure, since its triples move it by 0.78 eV for this value.", "ωB97M-V": 5.34, "PBE0-D3(BJ)": 5.39, "r²SCAN-D4": 5.77, "B2GP-PLYP-D3(BJ)": 5.73, "CCSD(T)": 5.63}, {"member": "e⁻ + VOF3 → VF3⁻ + O", "note": "ωB97M-V is 0.86 eV from CCSD(T) for this value, so the main value is unsure. CCSD(T) is unsure, since its triples move it by 1.82 eV for this value.", "ωB97M-V": 3.39, "PBE0-D3(BJ)": 3.56, "r²SCAN-D4": 4.76, "B2GP-PLYP-D3(BJ)": 4.47, "CCSD(T)": 4.25}], "agreement": {"margin": 0.05, "all methods": {"on_each_member's_sign": {"agree": 3, "disagree": 0}, "on_each_pair's_order": {"agree": 3, "disagree": 0}}, "PBE0-D3(BJ) against ωB97M-V": {"on_each_member's_sign": {"agree": 3, "disagree": 0}, "on_each_pair's_order": {"agree": 3, "disagree": 0}, "mean_difference": 0.14, "mean_absolute_difference_as_percent_of_the_mean_size": 2.9, "mean_absolute_difference_in_changes_between_members_as_percent_of_their_mean_size": 6.8}, "r²SCAN-D4 against ωB97M-V": {"on_each_member's_sign": {"agree": 3, "disagree": 0}, "on_each_pair's_order": {"agree": 3, "disagree": 0}, "mean_difference": 0.807, "mean_absolute_difference_as_percent_of_the_mean_size": 16.9, "mean_absolute_difference_in_changes_between_members_as_percent_of_their_mean_size": 42.5}, "B2GP-PLYP-D3(BJ) against ωB97M-V": {"on_each_member's_sign": {"agree": 3, "disagree": 0}, "on_each_pair's_order": {"agree": 3, "disagree": 0}, "mean_difference": 0.66, "mean_absolute_difference_as_percent_of_the_mean_size": 13.8, "mean_absolute_difference_in_changes_between_members_as_percent_of_their_mean_size": 31.2}, "CCSD(T) against ωB97M-V": {"on_each_member's_sign": {"agree": 3, "disagree": 0}, "on_each_pair's_order": {"agree": 3, "disagree": 0}, "mean_difference": 0.557, "mean_absolute_difference_as_percent_of_the_mean_size": 11.7, "mean_absolute_difference_in_changes_between_members_as_percent_of_their_mean_size": 25.8}}}]}